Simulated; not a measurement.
{"material": "amorphous SiO₂/largely crystalline HfO₂ with an oxide layer of 75% In and 25% Mg", "family": "dipole layers between amorphous silica and largely crystalline hafnia", "design": {"dopant": "Mg", "codopant": "In", "share": 75}, "added_cations_1e14_per_cm2": {"In": 5.44, "Mg": 1.81}, "method": "Learned potentials made this structure. NEP89 quenched the two films, and PET-MAD relaxed them, and then, with every mass set to 25 u, melted the middle of the stack at 5000 K, held it at 3200 K for 4.5 ps, cooled it to 1400 K in 9 ps and then to 100 K, and relaxed it. r²SCAN at 500 eV (PAW, Γ point, dipole correction) then relaxed it for up to 12 steps, towards 0.12 eV/Å. Atoms tagged 0 stayed where the potentials put them, and those tagged 2 moved as one body. The undoped stacks' and crystalline oxides' values were calculated beforehand in the DFT code, with the same PAW files. A threshold shift is the vacuum step of a blank, which is the same stack with a layer of HfO₂, less this stack's.", "check_against_measurements": "This method missed its check: for six elements, differences between mean shifts were 0.32 V off, where 0.25 was allowed and predicting no change gives 0.44. That supports a large change's direction, and not its size. The other quantities are unchecked. No measured shift was compared for In.", "limits": "There is no silicon channel, gate metal or fixed charge, and the layer was put at the interface by hand. The potentials have no explicit long-range electrostatics. PET-MAD's energies favour large dipoles more than r²SCAN's do, so it probably exaggerates differences between layers. The slab's free faces can set its gap. The melt's height is fixed by an assumed volume for each oxide, which the added thickness mostly repeats.", "note": "This is one small glass. Its step scatters from glass to glass by 0.6 to 1.2 V, depending on the layer, so only the mean of many is a prediction. A state's shares are as the DFT code divides it among the atoms, and another division would give other shares.", "zero_of_the_shifts": "The blank only adds HfO₂ to HfO₂, which should shift nothing, yet its vacuum step lies 0.26 ± 0.05 V from that of the stack with no layer, for an unknown cause. So the zero of these shifts is unsure by about that much, and those from the blank were mostly more negative than the measured ones.", "threshold_shift_of_all_cells_V": {"mean": -0.276, "standard_error": 0.065, "cells": 128, "mean_from_the_stack_with_no_layer": -0.012}, "r2SCAN": {"vacuum_step_hafnia_less_silica_eV": -0.692, "slab_gap_eV": 2.55, "highest_filled_state_shares": {"O": 0.96, "Si": 0.0, "Hf": 0.04, "In": 0.0, "Mg": 0.0}, "lowest_empty_state_shares": {"O": 0.53, "Si": 0.05, "Hf": 0.03, "In": 0.38, "Mg": 0.01}, "threshold_shift_V": -0.598, "largest_force_left_eV_per_angstrom": 0.8, "dopants": {"In": {"effective_coordination_number": 4.13, "oxygen_bond_angstrom": 2.095, "share_of_its_oxygens_on_Si": 0.29, "share_of_its_oxygens_on_Hf": 0.76}, "Mg": {"effective_coordination_number": 4.35, "oxygen_bond_angstrom": 2.001, "share_of_its_oxygens_on_Si": 0.43, "share_of_its_oxygens_on_Hf": 0.57}}, "Si_O_Si_bridges": 42, "oxygens_on_one_Si": 12, "O_O_bonds": 0}, "structure_from_the_learned_potentials": {"cell_angstrom": [10.5, 10.5, 29.0], "elements": "O Si O Si O O O Si Si Si Si O O O O O O O Si O O O O O O O O Si Si O O O Si Si Si Si O O O O O Si O Si Si O O Si O O O Si Si Si O O Si O O O O O O O O O O Si Si O O Si O O O Hf Hf O O O O Hf Hf O O Hf O O O Hf Hf O Hf O O O O O O Hf Hf Hf O Hf Hf O O O O O O O O O Hf Hf Hf O O O O Hf Hf O O O Hf O O Hf O Hf Hf O Hf O O O O Hf O O O O O In O O O O In Mg O O O O O Mg In In O In In", "tags": "0001110010001000011100110010001011000011000011100001111111001111101111101221112211222212211111211122221112111111111222212222221111212121221222221111111111111111111", "positions_angstrom": [[5.39, 8.342, 5.888], [2.246, 3.444, 5.972], [2.34, 6.485, 7.956], [2.321, 7.192, 11.902], [8.738, 5.954, 10.334], [4.686, 0.07, 11.075], [1.194, 2.421, 5.254], [0.856, 8.887, 6.47], [8.939, 4.461, 9.625], [4.861, 2.137, 6.586], [2.404, 6.354, 6.327], [0.125, 1.775, 7.579], [9.32, 8.938, 10.31], [1.341, 10.381, 6.032], [5.27, 7.155, 8.203], [6.27, 3.005, 6.598], [5.158, 4.375, 8.446], [3.351, 3.642, 10.204], [0.781, 1.53, 11.057], [5.063, 2.779, 14.858], [3.773, 2.955, 5.679], [7.704, 4.504, 8.482], [1.465, 7.139, 15.434], [5.918, 9.415, 18.007], [3.962, 6.274, 5.958], [1.108, 8.76, 8.068], [2.139, 7.789, 10.405], [6.443, 4.4, 7.451], [5.823, 9.786, 6.501], [7.312, 9.922, 5.912], [7.302, 0.268, 10.313], [1.628, 7.661, 5.732], [3.866, 3.752, 14.446], [5.98, 1.046, 10.903], [0.986, 2.712, 8.559], [5.941, 8.342, 9.059], [6.418, 5.698, 6.459], [5.719, 9.681, 8.13], [9.838, 0.993, 10.446], [1.084, 7.264, 12.97], [4.353, 1.982, 8.137], [0.433, 1.247, 6.076], [5.031, 0.62, 6.028], [8.786, 10.09, 6.465], [0.441, 6.519, 14.376], [5.432, 8.251, 10.592], [1.214, 0.596, 12.298], [1.553, 7.498, 8.969], [9.752, 8.802, 6.202], [9.444, 0.815, 5.613], [1.853, 4.984, 5.636], [2.654, 3.978, 11.62], [9.008, 7.446, 9.657], [4.839, 9.103, 11.878], [8.564, 2.227, 13.602], [1.263, 3.065, 11.828], [8.576, 8.43, 14.862], [5.7, 2.465, 10.183], [0.121, 3.906, 9.206], [8.699, 10.322, 8.081], [7.55, 7.857, 8.983], [2.458, 3.157, 15.07], [4.21, 5.237, 14.999], [10.48, 6.949, 9.095], [1.629, 1.73, 9.691], [2.088, 3.343, 7.57], [2.536, 5.592, 11.719], [8.817, 10.397, 9.739], [4.554, 3.129, 9.254], [8.494, 3.449, 10.783], [9.186, 9.404, 16.034], [5.295, 6.881, 6.601], [6.664, 0.177, 15.608], [7.872, 0.516, 23.742], [7.543, 9.266, 21.929], [5.467, 8.957, 16.072], [10.24, 0.436, 16.625], [0.815, 0.564, 20.153], [10.312, 0.521, 23.691], [5.015, 9.272, 21.732], [8.938, 9.157, 19.085], [5.03, 2.583, 19.611], [1.181, 4.016, 22.217], [2.62, 4.015, 23.744], [5.062, 7.521, 23.691], [9.017, 5.766, 23.317], [9.068, 3.55, 19.663], [7.871, 4.016, 23.746], [2.294, 2.266, 21.93], [0.119, 2.409, 19.571], [5.498, 5.922, 19.103], [4.22, 0.207, 16.232], [8.895, 3.627, 15.012], [1.23, 2.117, 17.75], [2.621, 0.515, 23.744], [6.538, 2.022, 18.279], [9.175, 1.345, 18.137], [1.286, 4.005, 20.049], [7.544, 2.267, 21.93], [3.766, 5.765, 23.318], [3.767, 9.264, 23.317], [6.431, 4.018, 22.219], [3.994, 4.49, 19.424], [7.939, 3.567, 18.104], [0.261, 9.195, 19.583], [2.293, 9.266, 21.929], [6.815, 5.155, 17.622], [6.268, 7.51, 20.066], [3.79, 7.187, 19.4], [4.06, 2.177, 17.858], [7.457, 2.848, 16.137], [6.387, 4.029, 19.945], [10.38, 2.17, 15.415], [0.233, 4.899, 14.5], [5.641, 1.72, 16.4], [1.18, 0.516, 22.218], [9.017, 2.267, 23.319], [10.312, 4.021, 23.688], [10.266, 2.273, 21.733], [9.523, 4.211, 16.924], [7.872, 7.516, 23.743], [1.181, 7.516, 22.215], [9.017, 9.266, 23.318], [2.621, 7.515, 23.742], [10.265, 9.275, 21.732], [10.265, 5.775, 21.732], [4.798, 9.016, 19.67], [1.13, 7.417, 20.017], [7.1, 7.817, 15.366], [2.296, 5.717, 19.481], [2.294, 5.765, 21.929], [2.718, 0.629, 17.486], [6.431, 7.516, 22.218], [5.089, 6.871, 17.131], [6.43, 0.516, 22.217], [8.595, 9.314, 13.53], [7.544, 5.765, 21.931], [10.312, 7.521, 23.688], [0.982, 9.865, 17.778], [3.766, 2.265, 23.319], [5.016, 2.272, 21.735], [5.061, 4.02, 23.69], [5.062, 0.518, 23.69], [5.015, 5.775, 21.734], [2.093, 5.446, 17.53], [6.249, 5.798, 15.658], [3.479, 8.254, 12.418], [7.387, 4.797, 14.105], [5.719, 9.388, 13.172], [9.452, 7.103, 14.586], [7.325, 0.353, 13.624], [3.23, 6.579, 16.23], [3.833, 8.253, 15.351], [6.305, 1.652, 12.385], [3.329, 10.19, 19.074], [1.556, 0.133, 15.418], [3.668, 3.582, 12.829], [2.168, 8.859, 14.709], [7.356, 3.474, 12.419], [1.083, 3.935, 16.545], [5.973, 0.482, 20.15], [1.327, 1.701, 13.994], [7.536, 0.063, 18.801]]}, "structure_after_r2SCAN": {"cell_angstrom": [10.5, 10.5, 29.0], "elements": "O Si O Si O O O Si Si Si Si O O O O O O O Si O O O O O O O O Si Si O O O Si Si Si Si O O O O O Si O Si Si O O Si O O O Si Si Si O O Si O O O O O O O O O O Si Si O O Si O O O Hf Hf O O O O Hf Hf O O Hf O O O Hf Hf O Hf O O O O O O Hf Hf Hf O Hf Hf O O O O O O O O O Hf Hf Hf O O O O Hf Hf O O O Hf O O Hf O Hf Hf O Hf O O O O Hf O O O O O In O O O O In Mg O O O O O Mg In In O In In", "tags": "0001110010001000011100110010001011000011000011100001111111001111101111101221112211222212211111211122221112111111111222212222221111212121221222221111111111111111111", "positions_angstrom": [[5.39, 8.342, 5.888], [2.246, 3.444, 5.972], [2.34, 6.485, 7.956], [2.497, 7.13, 11.813], [8.755, 5.915, 10.331], [4.858, 0.044, 11.337], [1.194, 2.421, 5.254], [0.856, 8.887, 6.47], [8.935, 4.418, 9.626], [4.861, 2.137, 6.586], [2.404, 6.354, 6.327], [0.125, 1.775, 7.579], [9.338, 8.9, 10.308], [1.341, 10.381, 6.032], [5.27, 7.155, 8.203], [6.27, 3.005, 6.598], [5.158, 4.375, 8.446], [3.351, 3.617, 10.09], [0.911, 1.474, 11.047], [5.802, 2.9, 14.456], [3.773, 2.955, 5.679], [7.704, 4.504, 8.482], [2.282, 6.774, 14.987], [6.734, 9.068, 17.438], [3.962, 6.274, 5.958], [1.108, 8.76, 8.068], [2.33, 7.75, 10.33], [6.443, 4.4, 7.451], [5.823, 9.786, 6.501], [7.312, 9.922, 5.912], [7.361, 0.19, 10.257], [1.628, 7.661, 5.732], [4.436, 3.713, 14.153], [6.14, 1.004, 10.992], [0.986, 2.712, 8.559], [5.941, 8.342, 9.059], [6.418, 5.698, 6.459], [5.719, 9.681, 8.13], [9.92, 0.904, 10.52], [1.184, 7.18, 12.731], [4.353, 1.982, 8.137], [0.433, 1.247, 6.076], [5.031, 0.62, 6.028], [8.786, 10.09, 6.465], [0.971, 6.33, 14.177], [5.473, 8.226, 10.596], [1.549, 0.476, 12.134], [1.553, 7.498, 8.969], [9.752, 8.802, 6.202], [9.444, 0.815, 5.613], [1.853, 4.984, 5.636], [2.81, 3.917, 11.567], [9.009, 7.409, 9.683], [5.017, 9.017, 11.958], [9.215, 2.147, 13.293], [1.434, 3.003, 11.797], [9.148, 8.206, 14.747], [5.661, 2.374, 10.284], [0.121, 3.906, 9.206], [8.699, 10.322, 8.081], [7.552, 7.833, 8.996], [3.174, 2.944, 14.928], [4.74, 5.24, 14.47], [10.51, 6.948, 9.152], [1.652, 1.694, 9.626], [2.088, 3.343, 7.57], [2.826, 5.539, 11.71], [8.89, 10.364, 9.724], [4.614, 3.094, 9.266], [8.462, 3.369, 10.719], [9.736, 9.334, 15.783], [5.295, 6.881, 6.601], [7.468, 0.247, 15.197], [8.857, 0.087, 23.379], [8.528, 8.837, 21.566], [6.157, 9.012, 15.429], [11.071, 0.162, 16.374], [1.753, 0.132, 19.791], [11.297, 0.092, 23.328], [6.0, 8.844, 21.37], [9.849, 8.822, 18.689], [5.904, 2.158, 19.268], [2.166, 3.587, 21.855], [3.606, 3.586, 23.381], [6.047, 7.092, 23.328], [10.002, 5.337, 22.955], [10.022, 3.238, 19.396], [8.856, 3.587, 23.383], [3.279, 1.837, 21.567], [0.99, 2.002, 19.299], [6.449, 5.471, 18.928], [5.0, 0.227, 15.659], [9.765, 3.469, 14.747], [2.068, 1.656, 17.428], [3.606, 0.086, 23.381], [7.368, 1.742, 17.871], [9.989, 1.087, 17.819], [2.227, 3.555, 19.686], [8.529, 1.839, 21.568], [4.751, 5.337, 22.956], [4.752, 8.836, 22.954], [7.416, 3.589, 21.856], [4.896, 4.018, 19.232], [8.808, 3.314, 17.907], [1.155, 8.79, 19.221], [3.278, 8.837, 21.566], [8.03, 5.116, 17.594], [7.235, 7.168, 19.693], [4.744, 6.815, 19.169], [4.863, 1.838, 17.548], [8.113, 2.978, 15.847], [7.326, 3.585, 19.621], [11.039, 1.813, 15.104], [0.761, 4.734, 14.064], [6.398, 1.73, 16.008], [2.165, 0.087, 21.855], [10.002, 1.838, 22.956], [11.297, 3.593, 23.325], [11.251, 1.844, 21.371], [10.437, 3.87, 16.65], [8.857, 7.087, 23.38], [2.166, 7.088, 21.853], [10.002, 8.837, 22.955], [3.606, 7.086, 23.379], [11.25, 8.846, 21.369], [11.25, 5.346, 21.369], [5.792, 8.634, 19.263], [2.08, 7.025, 19.685], [7.68, 7.598, 15.191], [3.271, 5.349, 19.24], [3.279, 5.336, 21.566], [3.604, 0.218, 17.107], [7.416, 7.087, 21.855], [5.696, 5.786, 17.011], [7.415, 0.087, 21.854], [9.082, 8.913, 13.291], [8.529, 5.336, 21.569], [11.297, 7.092, 23.326], [1.838, 9.46, 17.384], [4.751, 1.836, 22.957], [6.001, 1.843, 21.372], [6.046, 3.591, 23.328], [6.047, 0.089, 23.327], [6.0, 5.346, 21.371], [2.856, 5.19, 17.319], [7.095, 5.468, 15.593], [3.615, 8.203, 12.491], [8.195, 4.784, 13.942], [6.01, 9.098, 13.232], [10.113, 6.91, 14.824], [8.319, 0.276, 13.291], [3.974, 6.246, 16.028], [4.449, 8.163, 15.716], [6.797, 1.448, 12.406], [4.274, 9.791, 18.678], [2.376, -0.139, 15.111], [3.943, 3.366, 12.605], [2.962, 8.536, 14.541], [7.639, 3.378, 12.555], [1.963, 3.556, 16.54], [6.949, 0.046, 19.734], [2.103, 1.471, 13.794], [8.404, -0.352, 18.233]]}, "run_times": ["melt and quench of 2 cells with the learned potential PET-MAD, 64 runs (163 atoms): 2,043 to 5,865 s each on 4 vCPUs (AMD EPYC, Intel Xeon).", "r²SCAN relaxation, 128 runs (163 atoms): 87 to 713 s each on 16 vCPUs (AMD EPYC, Intel Xeon).", "HSE06 single point, 4 runs (163 atoms): 634 to 851 s each on 16 vCPUs (AMD EPYC, Intel Xeon)."]}